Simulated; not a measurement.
{"formula": "SrPtAgAl5", "space_group": "Imm2", "property": "orbital make-up of the electronic states", "method": {"name": "r²SCAN, with Löwdin's projections of the states", "program": "our DFT code", "known_error": "In our tests on 61 crystals, our DFT code and VASP agreed within 0.05 eV on a centre and 1 point on a share nine times in ten, but another choice of orbitals often changes a share by 10 to 60% of itself, and typically moves a centre by 0.1 eV, or by 0.3 for an early metal's d and 0.7 for a metal's p."}, "notes": ["Our DFT code projects the states on free atoms' orbitals, made orthogonal by Löwdin's method, and our own script averages over energy, so counts and shares are approximate.", "A shell's centre is the mean energy of the middle 80% of its filled states, over all its element's atoms, and its marks are the means around their 10% and 90% points. Its count includes its share of the bonds, so a formally empty shell has one too.", "Energies are from the Fermi level, and states are counted down to −12 eV, or −17 for Al 3p. A shell may have gaps between its marks, so its centre is a mean and needn't be a level. Weight in a distant band can pull a mark far out, and the centre too.", "Densities of states are of both spins, and are converged to about 5%, except beside narrow peaks and in dips. Those at the Fermi level are averaged over about 0.1 eV, so beside a steep edge they take in its tail.", "The rest of the states lies in shells that aren't named, such as most elements' outer s, or in no orbital, as between the atoms. Most metals' empty p shells aren't projected on, so their neighbours' counts and shares take in part of that weight.", "The empty d shell of Sr is projected on for the shares, and not for the counts.", "The d shell of Sr is wide enough to take in part of the neighbours' states, so its weight at the Fermi level can be too high.", "These states are calculated without spin–orbit coupling, which would split Pt 5d."], "values": {"filled_shells": {"Pt 5d": {"electrons_per_atom": 9.1, "centre_eV": -4.43, "lower_mark_eV": -5.8, "upper_mark_eV": -2.4}, "Ag 4d": {"electrons_per_atom": 9.7, "centre_eV": -6.32, "lower_mark_eV": -6.9, "upper_mark_eV": -5.0}, "Al 3p": {"electrons_per_atom": 2.3, "centre_eV": -3.52, "lower_mark_eV": -7.7, "upper_mark_eV": -0.7}}, "states_at_the_fermi_level_per_eV_per_atom": 0.26, "mean_states_per_eV_per_atom_in_ranges_from_the_fermi_level": {"−1.5 to 0 eV": 0.37, "−0.3 to 0 eV": 0.25, "0 to 0.3 eV": 0.26, "0 to 1.5 eV": 0.25}, "shares_at_the_fermi_level_percent": {"Al 3p": 58, "Sr 4d": 13, "Pt 5d": 8, "Ag 4d": 2, "the rest": 19}, "states_at_the_fermi_level_per_eV_per_atom_of_its_element": {"Sr 4d": 0.26, "Pt 5d": 0.16, "Ag 4d": 0.05, "Al 3p": 0.24}}, "structure": {"cell": {"a": 4.139, "b": 7.432, "c": 10.04}, "sites": [["Sr", "2a", 0, 0, 0], ["Pt", "2b", 0, 0.5, 0.2409], ["Ag", "2b", 0, 0.5, 0.7538], ["Al", "2b", 0, 0.5, 0.0009], ["Al", "4d", 0, 0.1806, 0.6547], ["Al", "4d", 0, 0.1938, 0.3545]], "relaxed_in": "r²SCAN", "starting_structure": "a calculated one from the Open Quantum Materials Database"}, "ground_state": {"method": "r²SCAN", "program": "our DFT code", "energy_above_hull_meV_per_atom": 31, "magnetic_order": "none"}, "notes_on_the_results": {"notes": ["Within 1.5 eV of the Fermi level the density of states, per eV and atom and averaged over about 0.1 eV, is highest (0.48) at −1.35 eV. Within 1.5 eV of the Fermi level it is lowest (0.18) at +1.35 eV."]}, "run_times": {"this_property": ["Our DFT code, r²SCAN single point with density of states, 2 runs (8 atoms, 10×10×10 k-mesh, 18×18×18 k-mesh for the density of states): 54 to 58 s each on 16 vCPUs (AMD EPYC).", "Of these, the runs added for the analysis of the shells (methods run: r²SCAN) used 14 vCPU-minutes.", "Of these, the runs added for the analysis of the Fermi level (methods run: r²SCAN) used 15 vCPU-minutes.", "A calculation may also rest on runs that weren't added for it."]}}